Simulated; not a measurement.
{"formula": "Ti3Ni2IrAl3", "space_group": "P-62m", "property": "relaxed structure and formation energy", "method": {"name": "r²SCAN", "program": "dft", "known_error": "On magnetic metals in our tests, it missed measured formation enthalpies by 0.08 eV per atom and volumes by 2% on average. Its competing phases and elements may have used any of our builds. Put on one zero, their energies agreed within 0.13 meV per atom in nine of ten, but about one magnetic run in fifty ended in another state."}, "notes": ["A learned potential took the relaxation's first steps, and DFT finished it. No distortion of lower symmetry was looked for, except any that an order of spins or orbitals brings, so the crystal may be unstable against one.", "The values with spin–orbit coupling rest on a further run, with no atom moved and the spins started along c. All the others leave it out.", "The hull is built from a list of measured and predicted phases of these elements, in the same method. Most of those were relaxed by a learned potential and then loosely by DFT, which in a few left the potential's cell as it was.", "In our tests the cohesive energies of 22 transition metals missed by 0.4 eV per atom on average, and a compound carries its elements' errors in proportion.", "The states at the Fermi level are averaged over about 0.1 eV.", "The formation energy is relative to ω-Ti (lower in r²SCAN than its usual form), ferromagnetic fcc Ni, fcc Ir and fcc Al.", "Our list of phases has no other structure of this formula, so none was compared."], "caution": "Some of these results are doubtful; see the notes after them.", "structure": {"cell": {"a": 7.113, "c": 2.943}, "sites": [["Ti", "3f", 0.382, 0, 0], ["Ni", "2d", "1/3", "2/3", 0.5], ["Ir", "1a", 0, 0, 0], ["Al", "3g", 0.7075, 0, 0.5]], "relaxed_in": "r²SCAN", "before_relaxation": {"source": "a calculated one from the Open Quantum Materials Database", "space_group": "P-62m", "cell": {"a": 7.111, "c": 2.963}, "sites": [["Ti", "3f", 0.3806, 0, 0], ["Ni", "2d", "1/3", "2/3", 0.5], ["Ir", "1a", 0, 0, 0], ["Al", "3g", 0.7046, 0, 0.5]]}}, "values": {"formation_energy_eV_per_atom": -0.643, "energy_above_hull_meV_per_atom": 97, "cohesive_energy_eV_per_atom": 5.23, "band_gap_eV": 0.0, "states_at_fermi_level_per_eV_per_atom": 0.39, "unenhanced_sommerfeld_coefficient_mJ_per_K2_per_mol_of_atoms": 0.93, "density_g_per_cm3": 6.88, "volume_Å3_per_atom": 14.33, "magnetic_order": "ferromagnetic", "kind_of_order_is_decided_in_this_method": true, "net_moment_μB_per_formula_unit": 1.69, "formation_energy_with_spin_orbit_eV_per_atom": -0.64, "band_gap_with_spin_orbit_eV": 0.0, "states_at_fermi_level_with_spin_orbit_per_eV_per_atom": 0.41, "dimensions_of_bonding": 3, "is_polar": false, "nearest_neighbours_Å": {"Ni–Al": 2.53, "Ir–Al": 2.55, "Ti–Ni": 2.66}, "neighbours": {"Ti": "4 Ni at 2.66 Å, 1 Ir at 2.72 Å, 6 Al (2 at 2.74 and 4 at 2.87 Å) and 2 Ti at 2.94 Å", "Ni": "3 Al at 2.53 Å, 6 Ti at 2.66 Å and 2 Ni at 2.94 Å", "Ir": "6 Al at 2.55 Å, 3 Ti at 2.72 Å and 2 Ir at 2.94 Å", "Al": "2 Ni at 2.53 Å, 2 Ir at 2.55 Å, 6 Ti (2 at 2.74 and 4 at 2.87 Å) and 2 Al at 2.94 Å [anticuboctahedron]"}, "lowest_mixture_of_other_formulas": [{"formula": "Ti13Ir8Al9", "space_group": "R3m", "share_of_atoms": 0.417, "formation_energy_eV_per_atom": -0.921, "structure_is_by_analogy": true}, {"formula": "Ni2TiAl", "space_group": "Fm-3m", "share_of_atoms": 0.31, "formation_energy_eV_per_atom": -0.636, "structure_is_from": "the Materials Project"}, {"formula": "Ti4Ni3Al5", "space_group": "Amm2", "share_of_atoms": 0.148, "formation_energy_eV_per_atom": -0.569, "structure_is_from": "our own calculations"}, {"formula": "Ti6Ni7Al16", "space_group": "Fm-3m", "share_of_atoms": 0.125, "formation_energy_eV_per_atom": -0.604, "structure_is_from": "the Materials Project"}], "energy_above_that_mixture_meV_per_atom": 97}, "notes_on_the_results": {"notes": ["DFT often gives a metal weak moments that the real one lacks, so this one's may not be real."]}, "run_times": {"relaxation_and_ground_state": ["The learned potential PET-OMat, first guess at the structure, which DFT may not use (9 atoms): 8 s on 4 vCPUs (Intel Xeon).", "r²SCAN single point, 6 runs (9 atoms): from 8 s (300 k-points, light settings) to 27 s (833 k-points, spin-polarised) on 4 vCPUs (AMD EPYC), summing to 91 s.", "r²SCAN single point, 5 runs (spin-polarised): from 17 s (18 atoms, 150 k-points, light settings) to 27 s (9 atoms, 833 k-points) on 16 vCPUs, summing to 1.9 min.", "r²SCAN relaxation (9 atoms, 351 k-points, spin-polarised, 5 steps): 15 s on 16 vCPUs (AMD EPYC).", "r²SCAN single point with band energies (9 atoms, 833 k-points, bands at 156 k-points, spin-polarised): 27 s on 16 vCPUs (AMD EPYC).", "r²SCAN single point with density of states (9 atoms, 160 k-points, 1,280-point k-mesh for the density of states, spin-polarised): 21 s on 16 vCPUs (Intel Xeon).", "r²SCAN+SOC single point with density of states (9 atoms, 160 k-points, 1,280-point k-mesh for the density of states): 26 s on 16 vCPUs (AMD EPYC).", "Together these used 60 vCPU-minutes."]}}